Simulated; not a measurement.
{"formula": "PtPb2", "space_group": "I4/mcm", "property": "relaxed structure and formation energy", "method": {"name": "r²SCAN", "program": "dft", "known_error": "On alloys and other crystals with few anions or none in our tests, it missed measured formation enthalpies by 0.05 eV per atom and volumes by 1.5% on average. Its competing phases and elements may have used one too. Put on one zero, their energies agreed within 0.13 meV per atom in nine of ten, but about one magnetic run in fifty ended in another state."}, "notes": ["A learned potential took the relaxation's first steps, and DFT finished it. No distortion of lower symmetry was looked for, except any that an order of spins or orbitals brings, so the crystal may be unstable against one.", "The hull is built from a list of measured and predicted phases of these elements, in the same method. Most of those were relaxed by a learned potential and then loosely by DFT, which in a few left the potential's cell as it was.", "In our tests the cohesive energies of 22 transition metals missed by 0.4 eV per atom on average, and a compound carries its elements' errors in proportion.", "Without spin–orbit coupling, which lowers free atoms of Tl, Pb, Bi and Po, the cohesive energy is too high.", "The states at the Fermi level are averaged over about 0.1 eV.", "The formation energy is relative to fcc Pt and fcc Pb.", "A real form can lie above another if it is made at high pressure or temperature. DFT can also misrank two forms, as r²SCAN puts rutile above anatase, and hcp Co above bcc."], "values": {"formation_energy_eV_per_atom": -0.172, "energy_above_hull_meV_per_atom": 61, "cohesive_energy_eV_per_atom": 3.94, "band_gap_eV": 0.0, "states_at_fermi_level_per_eV_per_atom": 0.48, "unenhanced_sommerfeld_coefficient_mJ_per_K2_per_mol_of_atoms": 1.12, "density_g_per_cm3": 14.15, "volume_Å3_per_atom": 23.84, "magnetic_order": "none", "formation_energy_with_spin_orbit_eV_per_atom": -0.094, "band_gap_with_spin_orbit_eV": 0.0, "states_at_fermi_level_with_spin_orbit_per_eV_per_atom": 0.53, "dimensions_of_bonding": 3, "is_polar": false, "nearest_neighbours_Å": {"Pt–Pt": 2.9, "Pt–Pb": 3.01}, "neighbours": {"Pt": "2 Pt at 2.90 Å and 8 Pb at 3.01 Å", "Pb": "4 Pt at 3.01 Å and 11 Pb at 3.20 to 3.72 Å"}, "lowest_mixture_of_other_formulas": [{"formula": "Pt2Pb3", "space_group": "P6_3/mmc", "share_of_atoms": 0.667, "formation_energy_eV_per_atom": -0.265, "structure_is_by_analogy": true}, {"formula": "PtPb4", "space_group": "P4/nbm", "share_of_atoms": 0.333, "formation_energy_eV_per_atom": -0.169, "structure_is_from": "the Materials Project"}], "energy_above_that_mixture_meV_per_atom": 61}, "structure": {"cell": {"a": 7.018, "c": 5.807}, "sites": [["Pt", "4a", 0, 0, 0.25], ["Pb", "8h", 0.1611, 0.6611, 0]], "relaxed_in": "r²SCAN", "before_relaxation": {"source": "a calculated one from the Materials Project", "space_group": "I4/mcm", "cell": {"a": 7.022, "c": 5.812}, "sites": [["Pt", "4a", 0, 0, 0.25], ["Pb", "8h", 0.1607, 0.6607, 0]]}}, "notes_on_the_results": {"notes": ["The values with spin–orbit coupling rest on a further run, with no atom moved. All the others leave it out. In our tests on four compounds of Pb, formation energies lay 0.12 eV per atom below measured enthalpies on average without the coupling, and 0.03 below with it. The coupling's change in the states at the Fermi level is only rough, above all near a band's edge, since its tetrahedra aren't corrected for the bands' curvature.", "Another structure of this formula, one built by analogy with a form of PtSn₂, in space group Fm-3m, lies 53 meV per atom below the crystal. That structure has a formation energy of −0.225 eV per atom and 25.7 Å³ per atom, and is listed with 3 atoms in its primitive cell. On its own mesh of k-points, that structure's gap is zero in r²SCAN.", "The relaxed crystal is itself among the listed phases, one from the Materials Project, and the Materials Project or the COD lists a sample in its space group.", "No lower state came from starting with parallel or opposed spins."]}, "run_times": {"relaxation_and_ground_state": ["r²SCAN single point, 10 runs: from 7 s (6 atoms, 6×6×6 k-mesh, light settings) to 16 s (12 atoms, 108 k-points, spin-polarised, light settings) on 4 vCPUs (AMD EPYC), summing to 2.0 min.", "r²SCAN single point (12 atoms, 108 k-points, spin-polarised, light settings): 13 s on 16 vCPUs (AMD EPYC).", "r²SCAN relaxation (6 atoms, 256 k-points, 5 steps): 20 s on 4 vCPUs (AMD EPYC).", "r²SCAN single point with band energies (6 atoms, 7×7×7 k-mesh, bands at 150 k-points): 16 s on 4 vCPUs (AMD EPYC).", "r²SCAN single point with density of states (6 atoms, 5×5×5 k-mesh, 10×10×10 k-mesh for the density of states): 10 s on 4 vCPUs (AMD EPYC).", "r²SCAN+SOC single point with density of states (6 atoms, 5×5×5 k-mesh, 10×10×10 k-mesh for the density of states): 13 s on 16 vCPUs (AMD EPYC).", "Together these used 18 vCPU-minutes."]}}